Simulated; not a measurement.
{"formula": "YAgMo2O8", "space_group": "I-4m2", "property": "refractive index and optical absorption", "method": {"name": "r²SCAN by independent particles, moved to HSE06's gap, without excitons, local fields, phonons or spin–orbit coupling", "program": "dft", "known_error": "In our tests on 54 crystals with direct gaps over 1.2 eV, it missed the refractive index measured below the gap by 3% on average, while Abbe numbers were about a quarter too high, and absorption near the edge was often only half the measured."}, "notes": ["The onsets share the error of HSE06's gap. In our tests on 25 oxides of early transition metals to which it gave 2 to 4 eV, HSE06 missed the measured gap, mostly an edge of absorption, by 0.4 eV on average, and was usually too wide.", "The remaining notes are on the crystal's structure and ground state.", "r²SCAN puts Cu's and Ag's filled d levels too high, so such a compound's gap is typically 0.8 to 1.5 eV too narrow, and can close."], "structure": {"cell": {"a": 7.357, "c": 6.527}, "sites": [["Ag", "2a", 0, 0, 0], ["Y", "2c", 0, 0.5, 0.25], ["Mo", "2b", 0, 0, 0.5], ["Mo", "2d", 0, 0.5, 0.75], ["O", "8i", 0.1991, 0, 0.6514], ["O", "8i", 0.3175, 0, 0.0729]], "relaxed_in": "r²SCAN", "starting_structure": "a calculated one from the Alexandria database"}, "values": {"refractive_index_at_long_wavelengths": 2.05, "electronic_permittivity": 4.21, "refractive_index_at_589_nm": 2.11, "refractive_index_at_589_nm_by_polarisation": {"across c": 2.08, "along c": 2.17}, "birefringence_at_long_wavelengths": 0.08, "birefringence_at_589_nm": 0.084, "abbe_number": 25, "onset_of_direct_absorption_at_1_per_μm_eV": 3.94, "onset_above_band_gap_eV": 0.67, "onset_of_direct_absorption_at_10_per_μm_eV": 4.47, "direct_absorption_at_589_nm_per_μm": 0, "efficiency_of_an_ideal_solar_cell_0.5_μm_thick_by_direct_absorption_percent": 0.1}, "ground_state": {"method": "r²SCAN", "program": "dft", "energy_above_hull_meV_per_atom": 39, "magnetic_order": "none"}, "notes_on_the_results": {"notes": ["Every transition is moved up by 1.19 eV, which makes the least direct gap 3.27 eV, as in HSE06. That is also its band gap.", "The transition across r²SCAN's least direct gap, at Γ, is forbidden or nearly so: its Kane energy 2|p|²/m is under 0.01 eV. The first transition at that point whose mean Kane energy is 1 eV or more lies 2.40 eV higher.", "Direct absorption that is under 1 per μm, but can still matter in a thick piece, begins at the least direct gap of 3.27 eV.", "Up to 10 eV, the mean ε₂, smoothed by 0.1 eV, has 6 peaks, of which the lowest in energy and the most prominent are 2.2 at 4.6 eV, 2.6 at 5.2 eV, 7.2 at 6.3 eV and 5.7 at 9.4 eV.", "The remaining notes are on the crystal's structure and ground state.", "The crystal lies 39 meV per atom above another structure of this formula, one built by analogy with a form of YAgW₂O₈, in space group C2/m."]}, "run_times": {"this_property": ["HSE06 single point with band energies (12 atoms, 45 k-points, bands at 4 k-points): 17 s on 16 vCPUs (AMD EPYC).", "r²SCAN single point with independent-particle optics (12 atoms, 5×5×5 k-mesh, 106 bands, k·p interpolation between the k-points): 34 s on 4 vCPUs (Intel Xeon).", "r²SCAN single point with independent-particle optics (12 atoms, 5×5×5 k-mesh, 1 k-point for the optics, 33 empty bands): 13 s on 4 vCPUs (Intel Xeon).", "Together these used 7.7 vCPU-minutes."]}}